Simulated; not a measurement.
{"property": "core-level binding energies and their shifts (XPS)", "surface": "bare Ru(0001)", "species": "WOCl4 (tetrachlorooxotungsten), after a reaction on the surface. It is split into Cl3OW (bonded to the surface's Ru) and Cl (bonded to the surface's Ru). Within the adsorbate 1 W–Cl bond opened.", "structure_from": "r²SCAN+rVV10 in our DFT code relaxed it, after a search with a learned potential. That search was for the whole adsorbate and met this product on the way, so other products may lie lower, and the barrier to it wasn't calculated. In that functional it lies at -5.12 eV from the clean slab and the free adsorbate.", "series": ["Core levels of the products of the adsorption of compounds of W on bare Ru(0001), changing the ligands", "Core levels of the products of the adsorption of WOCl4 on the close-packed faces of bare metals, changing the metal", "Core levels of the products of the adsorption of WOCl4 on the metals, nitrides and oxides that meet in selective deposition, changing the surface", "Core levels of the products of the adsorption of WOCl4 on Ru(0001), changing how the surface is ended"], "slab": "The slab was cut from the bulk crystal, with 4 atomic layers. The lowest 2 are held at the bulk's places. Here its cell has 64 Ru, W, O and 4 Cl in all, on 1.01 nm², which makes 0.99 of the added species per nm².", "definition": "A binding energy is the energy that takes one electron out of that atom's core shell, with the other electrons relaxed and the nuclei held, as in the main line of an X-ray photoelectron spectrum (XPS). It counts from the Fermi level. For a shift from a gas, the clean face's work function is added. A shift is this line less the other, so that a positive one is a higher binding energy. Its initial-state part is the change in the depth of the shell's Kohn–Sham level without a hole, and its final-state part is the rest, which is negative where the hole is better screened. Satellites, multiplets and vibrations are left out.", "method": "Plane-wave PAW DFT in VASP 6.6.1, in r²SCAN, RPBE and PBEsol, all on that one structure, with a cutoff of 450 eV, real-space projectors, Gaussian smearing of 0.15 eV, a shifted 3×3 mesh, and the Coulomb kernel cut off across the vacuum. The PAW files are Ru, W_sv_GW, O and Cl_GW. Each energy is the difference of two self-consistent total energies, with and without the hole (ΔSCF). The hole is spherical and has no spin, and the rest of the core is frozen. The runs have no spin. The electron goes to the Fermi level. Our own classical correction, for a charge and its mirror image with the calculated dipole, takes out the repulsion of the hole's periodic images. Charges are Bader's, from critic2, and count the hole's own. They're only a rough guide to a shift, since a hole makes its atom's basin swell, and the border between two atoms of one element moves easily. So a species' gain of Bader electrons overstates what the hole draws from the slab, most of all where its atom is bonded to the surface. A bond here is a distance within about 0.4 Å of the sum of two covalent radii.", "scale": "The calculation gives only differences, so each functional is made to match one measured line of each element, which no shift depends on: W 4f7/2 at 31.4 eV from the Fermi level in tungsten (as given by the X-Ray Data Booklet); Cl 2p3/2 at 207.39 eV in HCl gas (as given by Beach, 1985); O 1s at 539.9 eV in H2O gas (as given by Ozaki et al., 2016); Ru 3d5/2 at 280 eV from the Fermi level in ruthenium (as given by the X-Ray Data Booklet).", "known_errors": "Our lab check was on faces of metals, clean and with atoms or small molecules. r²SCAN missed 19 measured shifts of the substrate's own top atoms by 0.07 eV on average, or 20% of their mean size (RPBE by 0.06 eV and PBEsol by 0.06 eV), and by 0.1 at most, and had the right sign in 15 of the 15 of 0.2 eV or more. It missed 34 binding energies by 0.20 eV on average, or 0.05% (RPBE by 0.26 eV and PBEsol by 0.27 eV), and by 0.7 at most. In a change of those from one species or surface to another it missed by 0.29 eV, or 23% of the changes' mean size. That met our own marks. It had no case like this one, with such a species on this sort of substrate, so these values' errors may be larger. A transition metal's own line in a compound is less sure: r²SCAN missed 6 measured shifts of Ti, Cr, Fe and Co between gases by 0.45 eV on average, or 18% (HSE06 by 0.30 eV). The scale of W is set in a metallic crystal, and carries over to other materials less well. On such scales r²SCAN's binding energies of gases were off from measurements by -0.1 to +0.1 eV for Sn, -1.2 to -0.3 eV for Ti, -1.1 to -0.3 eV for Cr, +0.3 to +0.4 eV for Fe and +0.2 to +0.9 eV for Co (at most 0.3%), and no other element was tested. A distance between such a line and another element's has that error too, and shifts between like compounds should be surer. On the molecules by which we chose the PAW files, r²SCAN's shifts differed on average from those of all-electron PySCF, whose whole core relaxes, by 0.07 eV for W (1%; 4 molecules; 0.03 eV in the final-state part alone), 0.09 eV for Cl (3%; 7 molecules; 0.03 eV in the final-state part alone), 0.03 eV for O (2%; 8 molecules; 0.05 eV in the final-state part alone) and 0.34 eV for Ru (5%; 3 molecules; 0.07 eV in the final-state part alone). In tests on Al, Cu or Ru, a line moved by 0.02 eV on average and 0.07 at most with the holes twice as far apart, at the same coverage (6 holes, in PBEsol); by 0.01 eV on average and 0.02 at most with a finer k-mesh (6 holes, in PBEsol); by 0.04 eV on average and 0.14 at most with a cutoff of 600 eV and exact projectors (6 holes, in r²SCAN). At the top of a tall species the holes' distance moved one by 0.11 eV. No thicker slab of a metal was tested. No shift of a surface species from a free molecule was checked against measurements, and such a one also has the error of the face's vacuum level. The lines are for this coverage, and include the field of the species in the other cells. In three PBEsol tests outside metals, a quarter of the coverage moved a line by 0.14 to 0.37 eV, or 14 to 27% of the species' change to the vacuum level. A line also depends on its structure: bonds 0.02 Å shorter moved one molecule's Hf 4f by 0.22 eV.", "substrate": {"about": "Its own lines are of a hole in a supercell of 96 atoms of the bulk crystal, at the slab's calculated lattice. The scales' crystals have lattices of their own, so even a pure metal's line can differ a little from the one that sets its scale.", "binding_energy_eV": {"Ru 3d5/2": {"r²SCAN": 279.99, "RPBE": 280.0, "PBEsol": 279.99}}, "clean_face's_work_function_eV": {"r²SCAN": 5.05, "RPBE": 4.87, "PBEsol": 5.17}, "work_function_with_the_species_in_r²SCAN_eV": 5.13}, "lines": [{"line": "W 4f7/2", "atom": "W1", "which_is": "W in Cl3OW, bonded to O and 3 Cl, and to 2 Ru of the surface", "atoms_like_it_with_itself": 1, "bond_lengths_ang": {"O": [1.76], "Cl": [2.29, 2.36, 2.68], "surface Ru": [2.44, 2.79]}, "height_over_the_clean_face's_outermost_heavy_atom_ang": 2.1, "binding_energy_eV": {"r²SCAN": 32.71, "RPBE": 32.59, "PBEsol": 32.57}, "shifts": [{"from": "free WOCl4's W bonded to O and 4 Cl", "eV": {"r²SCAN": -5.13, "RPBE": -4.95, "PBEsol": -4.67}, "initial-state_part_in_r²SCAN_eV": -1.9, "final-state_part_in_r²SCAN_eV": -3.23}], "in_r²SCAN": {"bader_charge_without_and_with_the_hole_e": [1.81, 1.39], "species'_gain_of_bader_electrons_with_the_hole": 1.19, "correction_for_the_hole's_images_already_included_eV": 0.0}}, {"line": "Cl 2p3/2", "atom": "Cl2", "which_is": "Cl, bonded to 3 Ru of the surface", "atoms_like_it_with_itself": 1, "bond_lengths_ang": {"surface Ru": [2.41, 2.49, 2.51]}, "height_over_the_clean_face's_outermost_heavy_atom_ang": 1.9, "binding_energy_eV": {"r²SCAN": 198.86, "RPBE": 198.93, "PBEsol": 198.99}, "shifts": [{"from": "free WOCl4's Cl bonded to W", "eV": {"r²SCAN": -2.1, "RPBE": -2.11, "PBEsol": -1.85}, "initial-state_part_in_r²SCAN_eV": 0.62, "final-state_part_in_r²SCAN_eV": -2.72}], "in_r²SCAN": {"bader_charge_without_and_with_the_hole_e": [-0.45, -0.02], "species'_gain_of_bader_electrons_with_the_hole": 0.65, "correction_for_the_hole's_images_already_included_eV": 0.0}}, {"line": "O 1s", "atom": "O3", "which_is": "O in Cl3OW, bonded to W, and to Ru of the surface", "atoms_like_it_with_itself": 1, "bond_lengths_ang": {"W": [1.76], "surface Ru": [2.11]}, "height_over_the_clean_face's_outermost_heavy_atom_ang": 2.1, "binding_energy_eV": {"r²SCAN": 530.26, "RPBE": 530.32, "PBEsol": 530.49}, "shifts": [{"from": "free WOCl4's O bonded to W", "eV": {"r²SCAN": -3.54, "RPBE": -3.48, "PBEsol": -3.2}, "initial-state_part_in_r²SCAN_eV": -0.84, "final-state_part_in_r²SCAN_eV": -2.7}], "in_r²SCAN": {"bader_charge_without_and_with_the_hole_e": [-0.9, -0.64], "species'_gain_of_bader_electrons_with_the_hole": 0.88, "correction_for_the_hole's_images_already_included_eV": 0.0}}, {"line": "Cl 2p3/2", "atom": "Cl4", "which_is": "Cl in Cl3OW, bonded to W, and to 2 Ru of the surface", "atoms_like_it_with_itself": 1, "bond_lengths_ang": {"W": [2.68], "surface Ru": [2.46, 2.67]}, "height_over_the_clean_face's_outermost_heavy_atom_ang": 2.2, "binding_energy_eV": {"r²SCAN": 198.68, "RPBE": 198.75, "PBEsol": 198.8}, "shifts": [{"from": "free WOCl4's Cl bonded to W", "eV": {"r²SCAN": -2.27, "RPBE": -2.28, "PBEsol": -2.04}, "initial-state_part_in_r²SCAN_eV": 0.44, "final-state_part_in_r²SCAN_eV": -2.71}], "in_r²SCAN": {"bader_charge_without_and_with_the_hole_e": [-0.51, -0.04], "species'_gain_of_bader_electrons_with_the_hole": 0.66, "correction_for_the_hole's_images_already_included_eV": -0.01}}, {"line": "Cl 2p3/2", "atom": "Cl5", "which_is": "Cl in Cl3OW, bonded to W, and to Ru of the surface", "atoms_like_it_with_itself": 1, "bond_lengths_ang": {"W": [2.36], "surface Ru": [2.42]}, "height_over_the_clean_face's_outermost_heavy_atom_ang": 2.5, "binding_energy_eV": {"r²SCAN": 199.09, "RPBE": 199.14, "PBEsol": 199.17}, "shifts": [{"from": "free WOCl4's Cl bonded to W", "eV": {"r²SCAN": -1.87, "RPBE": -1.9, "PBEsol": -1.68}, "initial-state_part_in_r²SCAN_eV": 0.61, "final-state_part_in_r²SCAN_eV": -2.48}], "in_r²SCAN": {"bader_charge_without_and_with_the_hole_e": [-0.48, -0.01], "species'_gain_of_bader_electrons_with_the_hole": 0.73, "correction_for_the_hole's_images_already_included_eV": -0.01}}, {"line": "Cl 2p3/2", "atom": "Cl6", "which_is": "Cl in Cl3OW, bonded to W", "atoms_like_it_with_itself": 1, "bond_lengths_ang": {"W": [2.29]}, "height_over_the_clean_face's_outermost_heavy_atom_ang": 3.8, "binding_energy_eV": {"r²SCAN": 198.46, "RPBE": 198.51, "PBEsol": 198.5}, "shifts": [{"from": "free WOCl4's Cl bonded to W", "eV": {"r²SCAN": -2.5, "RPBE": -2.52, "PBEsol": -2.34}, "initial-state_part_in_r²SCAN_eV": -0.51, "final-state_part_in_r²SCAN_eV": -1.99}], "in_r²SCAN": {"bader_charge_without_and_with_the_hole_e": [-0.54, 0.03], "species'_gain_of_bader_electrons_with_the_hole": 0.81, "correction_for_the_hole's_images_already_included_eV": -0.07}}, {"line": "Ru 3d5/2", "atom": "Ru7", "which_is": "surface Ru bonded to 9 Ru, and to Cl and W of the species", "atoms_like_it_with_itself": 1, "bond_lengths_ang": {"Ru": "2.66 to 2.78", "species Cl": [2.42], "species W": [2.79]}, "height_over_the_clean_face's_outermost_heavy_atom_ang": 0.1, "binding_energy_eV": {"r²SCAN": 279.77, "RPBE": 279.78, "PBEsol": 279.8}, "shifts": [{"from": "the substrate's own line", "eV": {"r²SCAN": -0.23, "RPBE": -0.22, "PBEsol": -0.19}, "initial-state_part_in_r²SCAN_eV": -0.18, "final-state_part_in_r²SCAN_eV": -0.05}], "in_r²SCAN": {"bader_charge_without_and_with_the_hole_e": [0.04, -0.24], "correction_for_the_hole's_images_already_included_eV": 0.0}}, {"line": "Ru 3d5/2", "atom": "Ru8", "which_is": "surface Ru bonded to 9 Ru, and to Cl of the species", "atoms_like_it_with_itself": 5, "bond_lengths_ang": {"Ru": "2.56 to 2.73", "species Cl": [2.51]}, "height_over_the_clean_face's_outermost_heavy_atom_ang": 0.0, "binding_energy_eV": {"r²SCAN": 279.72, "RPBE": 279.74, "PBEsol": 279.76}, "shifts": [{"from": "the substrate's own line", "eV": {"r²SCAN": -0.28, "RPBE": -0.26, "PBEsol": -0.23}, "initial-state_part_in_r²SCAN_eV": -0.22, "final-state_part_in_r²SCAN_eV": -0.06}], "in_r²SCAN": {"bader_charge_without_and_with_the_hole_e": [0.09, -0.2], "range_of_the_like_atoms'_initial-state_shifts_from_this_one_eV": [-0.05, 0.03], "correction_for_the_hole's_images_already_included_eV": 0.0}}, {"line": "Ru 3d5/2", "atom": "Ru9", "which_is": "surface Ru bonded to 9 Ru, and to W of the species", "atoms_like_it_with_itself": 1, "bond_lengths_ang": {"Ru": "2.55 to 2.81", "species W": [2.44]}, "height_over_the_clean_face's_outermost_heavy_atom_ang": 0.0, "binding_energy_eV": {"r²SCAN": 279.7, "RPBE": 279.7, "PBEsol": 279.69}, "shifts": [{"from": "the substrate's own line", "eV": {"r²SCAN": -0.3, "RPBE": -0.3, "PBEsol": -0.3}, "initial-state_part_in_r²SCAN_eV": -0.34, "final-state_part_in_r²SCAN_eV": 0.04}], "in_r²SCAN": {"bader_charge_without_and_with_the_hole_e": [-0.15, -0.44], "correction_for_the_hole's_images_already_included_eV": 0.0}}, {"line": "Ru 3d5/2", "atom": "Ru10", "which_is": "surface Ru bonded to 9 Ru, and to O of the species", "atoms_like_it_with_itself": 1, "bond_lengths_ang": {"Ru": "2.57 to 2.81", "species O": [2.11]}, "height_over_the_clean_face's_outermost_heavy_atom_ang": 0.0, "binding_energy_eV": {"r²SCAN": 279.92, "RPBE": 279.92, "PBEsol": 279.94}, "shifts": [{"from": "the substrate's own line", "eV": {"r²SCAN": -0.07, "RPBE": -0.07, "PBEsol": -0.05}, "initial-state_part_in_r²SCAN_eV": -0.03, "final-state_part_in_r²SCAN_eV": -0.04}], "in_r²SCAN": {"bader_charge_without_and_with_the_hole_e": [0.15, -0.15], "correction_for_the_hole's_images_already_included_eV": 0.0}}], "agreement_of_the_functionals": {"shifts_whose_sign_they_agree_on": 9, "shifts_whose_sign_they_disagree_on": 0, "other_shifts_within_0.1_eV_of_zero_in_one_or_more": 1, "their_mean_span": "0.18 eV, or 10% of the shifts' mean size"}, "clean_face's_top_atoms'_binding_energies_in_r²SCAN_eV": ["Ru bonded to 9 Ru, 0.0 Å deep: 279.65", "Ru bonded to 12 Ru, 2.0 Å deep: 280.16"], "structure": {"about": "In Å, with z along the outward normal. The atoms with lines are numbered, and the rest of the species and the slab's nearest atoms follow.", "cell_ang": [[10.788, 0.0, 0.0], [-5.394, 9.343, 0.0], [0.0, 0.0, 21.0]], "atoms": ["W1 0.00 0.00 0.00", "Cl2 -4.20 0.34 -0.23", "O3 1.38 -1.10 -0.02", "Cl4 1.90 1.89 0.03", "Cl5 -1.59 -1.70 0.37", "Cl6 -0.86 1.27 1.70", "Ru7 -1.43 -1.32 -2.01", "Ru8 -4.13 -1.27 -2.15", "Ru9 -0.09 1.09 -2.18", "Ru10 1.35 -1.32 -2.12", "Ru -5.44 1.06 -2.16", "Ru 2.64 1.08 -2.17", "Ru -2.79 1.08 -2.14", "Ru -1.42 1.84 -4.23", "Ru -5.45 -0.51 -4.20", "Ru 2.65 -0.51 -4.19", "Ru 1.29 -2.84 -4.21", "Ru -0.06 -0.51 -4.21", "Ru -2.73 -0.51 -4.19", "Ru 1.30 1.83 -4.24", "Ru -4.10 -2.85 -4.20", "Ru 1.27 3.34 -2.12", "Ru 3.99 -1.33 -2.17", "Ru -1.41 -2.83 -4.20", "Ru -1.41 3.40 -2.16", "Ru 2.65 -3.64 -2.17", "Ru -2.75 -3.64 -2.16", "Ru -5.46 -3.62 -2.16", "Ru -0.05 -3.66 -2.16", "Ru -1.38 -5.92 -2.17"]}, "run_times": ["the ground state of a slab in VASP, in PBEsol and then RPBE and then r²SCAN (70 atoms): 2,154 s on 16 vCPUs (AMD EPYC).", "a core hole of a slab in VASP, in PBEsol and then RPBE and then r²SCAN, 10 runs (70 atoms): 1,305 to 5,062 s each on 16 vCPUs (AMD EPYC, Intel Xeon)."]}